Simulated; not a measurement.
{"formula": "CaFeF4", "space_group": "C2/c", "property": "magnetic ordering temperature, exchange couplings and magnons", "method": {"name": "r²SCAN+U (U = 2.5 eV on Fe) fit to collinear orders' energies, with a classical Monte Carlo", "program": "The DFT code and UppASD 6.0.2", "known_error": "On oxides and fluorides with a U it was mostly too low, and came within a quarter of the measured ordering temperature for 7 of 9 in our first test but only 1 of 11 in a second, where it gave 0.1 to 2 times the measured one, and it was far too high for a ferromagnetic iodide."}, "notes": ["These values belong to the calculated collinear order, which may well not be the real one, and another order would have others.", "The couplings are from the energies of collinear orders, with the relaxed crystal held. 16 runs were made, in cells of up to 24 atoms. The k-meshes have 32 to 75 points.", "The model leaves out anisotropy, which can hold a collinear order against a small gain.", "The Curie–Weiss temperature is much rougher than an ordering temperature, and can have the wrong sign where couplings compete.", "A coupling's neighbours are the number of such pairs that an atom of its first site has, on average.", "With the same couplings, quantum spins S would have mean-field and Curie–Weiss temperatures (S + 1)/S times as large as these classical ones.", "With a U the couplings and magnons may still be too strong. Classical spins order too low, which can hide that in the temperature.", "The remaining notes are on the crystal's structure and ground state.", "In our tests on five chlorides and bromides, the gap in r²SCAN with a U was up to 1.5 eV too narrow. We have tested no fluoride, whose gap may be several eV too narrow.", "r²SCAN+U can choose the wrong magnetic order, or give one to a crystal that really has none."], "caution": "Some of these results are doubtful; see the notes after them.", "values": {"curie_temperature_K": null, "mean_field_temperature_K": null, "curie_weiss_temperature_K": 0.34, "model_keeps_the_order": false, "magnon_bandwidth_meV": null, "mean_spins_with_what_they_induce_μB": {"Fe": 4.0}, "chief_couplings": [{"pair": "Fe–Fe", "distance_Å": 3.38, "neighbours": 2, "J_meV": 0.23}, {"pair": "Fe–Fe", "distance_Å": 4.3, "neighbours": 2, "J_meV": -0.04}, {"pair": "Fe–Fe", "distance_Å": 5.28, "neighbours": 2, "J_meV": -0.04}, {"pair": "Fe–Fe", "distance_Å": 5.36, "neighbours": 2, "J_meV": -0.04}, {"pair": "Fe–Fe", "distance_Å": 6.1, "neighbours": 2, "J_meV": -0.01}, {"pair": "Fe–Fe", "distance_Å": 6.58, "neighbours": 2, "J_meV": -0.06}]}, "structure": {"cell": {"a": 7.111, "b": 10.948, "c": 5.28, "beta": 131.45}, "sites": [["Ca", "4e", 0, 0.1332, 0.25], ["Fe", "4e", 0, 0.5966, 0.25], ["F", "8f", 0.1552, 0.2866, 0.6422], ["F", "8f", 0.2468, 0.4721, 0.2341]], "relaxed_in": "r²SCAN+U (U = 2.5 eV on Fe)", "starting_structure": "a calculated one from the Alexandria database"}, "ground_state": {"method": "r²SCAN+U", "program": "dft", "energy_above_hull_meV_per_atom": 24, "magnetic_order": "ferromagnetic", "kind_of_order_is_decided_in_this_method": false}, "notes_on_the_results": {"notes": ["They are fitted to E = −Σ J e·e over pairs of unit vectors, so a positive J favours parallel spins. There are 7 couplings, out to 6.6 Å, which take in those of longer bonds. Of the couplings, 1 is too small to tell from none, and taken as none. The fit has no separate term for one bond within that reach, at 6.57 Å, so its coupling is either missing or taken in by others. The fit misses the energies by 0.00 meV per spin, where those energies span 0.65 meV per spin. One of the orders lies 0.20 meV per spin below the calculated order.", "All of one atom's couplings add up to: Fe +0.09 meV.", "Cooled in UppASD, the model ends in a spiral with a period of about 8.4 Å, 0.24 meV per spin below this order. That gain is 84.6% of the cooled state's energy. In that state the Fe–Fe pairs at 5.36 Å that are parallel in this order have a mean cosine of −0.81, and the Fe–Fe pairs at 6.58 Å that are parallel in this order have a mean cosine of −0.94.", "In a classical Monte Carlo (UppASD) the cooled state orders at 1.1 K, against 2.2 K in mean field. Since that state isn't the collinear order that was calculated, neither of its temperatures is given as a value.", "The remaining notes are on the crystal's structure and ground state.", "The magnetic order is undecided, since the lowest states are too close to rank with confidence."]}, "run_times": {"this_property": ["r²SCAN+U single point, 2 runs (12 atoms, 75 k-points, spin-polarised): 15 to 21 s each on 4 vCPUs (AMD EPYC).", "r²SCAN+U single point, 14 runs (24 atoms, spin-polarised): from 8 s to 21 s (both of those: 32 k-points) on 16 vCPUs, summing to 3.0 min.", "UppASD, classical Heisenberg Monte Carlo temperature scan with the model's ground state (2 spins and 12 couplings per cell, supercells of some thousands of spins): 45 s on 16 vCPUs (AMD EPYC).", "Together these used 62 vCPU-minutes."]}}